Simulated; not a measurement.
{"formula": "Ca3BiN", "space_group": "Pm-3m", "property": "band gap under pressure", "method": {"name": "r²SCAN, from cells of slightly less and more volume with the shape and atoms relaxed, at 0 K", "program": "dft", "known_error": "In our tests of r²SCAN on nine mostly stiff crystals without moments, the gap's dE/d ln V was on average 1.0 eV from the measured one and its dE/dP 7 meV per GPa, though a soft crystal's error per GPa can be many times that."}, "notes": ["The remaining notes are on the crystal's structure and ground state.", "The ground state's two gaps alone don't show whether spin–orbit coupling has inverted the bands.", "Without spin–orbit coupling, the gap in r²SCAN of a compound of Pb, Bi or Po can be far wider than the real one, as it is in PbTe and Bi₂Te₃.", "With spin–orbit coupling a gap in r²SCAN is usually too narrow, unless the bands are inverted, so it needn't be nearer the real one than the gap without."], "caution": "Some of these results are doubtful; see the notes after them.", "values": {"gap_slope_with_pressure_meV_per_GPa": -23.9, "gap_slope_with_log_volume_eV": 1.42, "least_direct_gap_slope_with_log_volume_eV": 1.42, "hydrostatic_bulk_modulus_GPa": 59.4}, "structure": {"cell": {"a": 4.885}, "sites": [["Ca", "3c", 0, 0.5, 0.5], ["Bi", "1a", 0, 0, 0], ["N", "1b", 0.5, 0.5, 0.5]], "relaxed_in": "r²SCAN", "starting_structure": "a measured one from the Crystallography Open Database"}, "ground_state": {"method": "r²SCAN", "program": "dft", "energy_above_hull_meV_per_atom": 0, "band_gap_eV": 0.73, "band_gap_with_spin_orbit_eV": 0.39, "magnetic_order": "none"}, "notes_on_the_results": {"notes": ["With 2% less and more volume (steps of 0.02 in ln V), and the shape and atoms relaxed, the pressure changes by +1.24 and −1.14 GPa, which is a bulk modulus of 59.4 GPa.", "The r²SCAN gap changes by −29 meV when squeezed and by +28 meV when stretched, so dE/d ln V is 1.42 eV and dE/dP is −23.9 meV per GPa.", "The gap stays direct, so the least direct gap has nearly the same slope.", "Spin–orbit coupling may invert the bands, and these values, which leave it out, could then be far off."]}, "run_times": {"this_property": ["r²SCAN relaxation in a fixed cell, 3 runs (5 atoms, 500 k-points, 1 step): 4 to 5 s each on 4 vCPUs (AMD EPYC), summing to 13 s.", "r²SCAN single point with band energies, 3 runs (5 atoms, 256 k-points, bands at 19 k-points): 3 s each on 4 vCPUs (AMD EPYC), summing to 9 s.", "Together these used 88 vCPU-seconds."]}}